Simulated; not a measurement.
{"material": "amorphous B₆₃H₁₈N₁₂C₇ at 1.759 g/cm³", "family": "covalent amorphous films", "design": {"base": "B", "second": "H", "second_percent": 18, "third": "N", "third_percent": 12, "fourth": "C", "fourth_percent": 7, "packing": 69}, "nominal_atomic_percent": {"B": 63.0, "C": 7.0, "H": 18.0, "N": 12.0}, "method": "One cell of this glass, which learned potentials quenched from the melt and DFT then relaxed. One cell's values scatter about the glass's. Springs hindered gas molecules from forming while it was hot, and where there is Si they also hinder any O from bonding to C or H. The density is an input. So fast a quench leaves far more dangling bonds than a real film has, and the composition may really crystallise or unmix. VASP then calculated the cells in r²SCAN+rVV10 at one k-point, without spin. A cell counts as relaxed if no force is over 0.15 eV/Å. A learned potential proposes how the ions follow a strain or a field, and directions in which it slides are pinned. That can leave one cell's modulus a fifth too high. The moduli are Voigt's averages, an upper bound. Neighbours are counted within 0.4 Å of the sum of their covalent radii but not across four-membered rings, and their means are over the atoms other than hydrogen. The mean bond length averages each kind of bond's median, and leaves out bonds to hydrogen. The formation energy is from the elements' crystals and molecules, whose runs had their own cutoff and k-meshes, with no correction. The electrons' responses are plain r²SCAN's. The spectrum is of independent electrons on a finer mesh, with the empty bands raised by HSE06's shift. The index is at 633 nm, from ε∞ in a finite field, with that spectrum's dispersion. A defect's absorption can pull a cell's index below √ε∞.", "check_against_measurements": {"summary": "Against measurements on deposited films, at their measured densities, this method's mean error, and its root-mean-square error in a change, were: Young's modulus 15% high and 31% (9 cases, and 4 with no value); index 31% high and 76% (10 cases, and 7 with no value); dielectric constant κ 4% low and 23% (13 cases, and 1 with no value). Over amorphous materials of all sorts, they were 1% high and 2% for 50 bond lengths, and 1% high and 13% for 53 coordination numbers. The index did no better than predicting no change. No formation energy or thermal conductivity was compared.", "properties": {"Young's modulus": {"bar": "missed, with an error in a change of 31%, against a bar of 22% and 143% for predicting no change", "least_change_taken_as_resolved": "37%"}, "dielectric constant κ": {"bar": "missed, with an error in a change of 23%, against a bar of 15% and 40% for predicting no change", "least_change_taken_as_resolved": "27%"}, "mean bond length": {"bar": "missed, with an error in a change of 2.7% among films, against a bar of 2% and 22% for predicting no change", "least_change_taken_as_resolved": "4%"}, "mean coordination number": {"bar": "missed, with an error in a change of 13% (15% among films), against a bar of 10% and 69% for predicting no change", "least_change_taken_as_resolved": "17%"}}, "failed": {"refractive index": "an error in a change of 76%, against a bar of 3.5% and 18% for predicting no change"}}, "atoms_in_the_cell": {"B": 73, "C": 8, "H": 21, "N": 14}, "density_g_per_cm3": 1.759, "youngs_modulus_gpa": 168.64, "mean_coordination": 4.737, "mean_bond_length_angstrom": 1.702, "formation_energy_ev_per_atom": -0.117, "pressure_gpa": -1.437, "bulk_modulus_gpa": 104.83, "shear_modulus_gpa": 68.448, "electronic_dielectric_constant": 5.893, "hse06_gap_between_levels_at_gamma_ev": 1.251, "failures": [], "structure_from_the_learned_potential": {"cubic_cell_side_angstrom": 10.134, "positions_angstrom": {"B": [[6.832, 9.226, 0.242], [5.022, 1.696, 0.108], [4.445, 3.357, 0.646], [0.126, 3.353, 5.476], [5.957, 9.683, 7.535], [2.481, 9.725, 0.076], [1.197, 8.807, 9.599], [2.884, 3.93, 6.075], [2.774, 3.156, 4.448], [1.878, 1.211, 6.274], [2.991, 0.043, 4.002], [6.833, 4.871, 0.383], [9.451, 6.646, 5.449], [9.25, 6.288, 2.882], [5.468, 4.238, 9.477], [0.79, 7.698, 7.021], [4.095, 0.245, 8.059], [1.066, 2.873, 4.053], [5.723, 4.146, 1.328], [4.157, 7.223, 2.501], [4.354, 3.187, 5.194], [2.182, 1.527, 4.556], [7.744, 0.388, 9.778], [2.418, 0.162, 7.426], [3.221, 2.173, 5.849], [3.385, 8.882, 7.442], [5.812, 8.468, 9.214], [3.01, 4.234, 1.087], [3.339, 1.468, 2.966], [4.26, 4.43, 2.187], [0.555, 2.285, 6.767], [2.118, 8.481, 1.244], [8.982, 7.786, 8.964], [2.773, 1.177, 8.919], [4.18, 2.958, 9.178], [5.789, 2.347, 1.463], [1.565, 4.325, 5.024], [2.283, 2.698, 7.189], [5.597, 8.65, 5.162], [2.716, 8.009, 8.979], [1.656, 8.786, 7.832], [4.45, 9.968, 4.881], [7.193, 9.317, 8.676], [6.824, 1.88, 0.002], [7.157, 3.536, 9.43], [5.74, 0.862, 4.341], [4.175, 9.004, 9.109], [5.799, 2.379, 8.798], [7.576, 8.049, 6.648], [3.987, 0.375, 9.858], [0.037, 5.765, 8.131], [4.538, 0.143, 3.159], [10.084, 0.878, 8.918], [4.951, 1.629, 5.806], [5.075, 9.027, 2.082], [6.972, 6.872, 1.94], [5.707, 2.642, 4.406], [8.853, 6.075, 0.396], [7.418, 7.295, 4.257], [3.225, 5.802, 2.11], [1.416, 0.175, 8.847], [7.266, 3.245, 1.096], [0.936, 5.304, 1.441], [5.134, 1.799, 2.931], [1.144, 5.546, 4.015], [1.647, 3.943, 9.226], [0.518, 1.605, 5.146], [4.193, 3.211, 3.448], [5.449, 1.241, 7.385], [7.081, 0.937, 8.06], [3.729, 8.736, 5.776], [1.182, 3.942, 6.796], [5.163, 9.448, 0.459]], "C": [[8.287, 1.577, 7.294], [4.149, 4.94, 6.266], [5.683, 7.659, 2.636], [9.573, 1.692, 7.733], [9.736, 8.914, 9.756], [2.687, 2.775, 8.719], [3.437, 7.026, 9.94], [3.194, 7.275, 1.15]], "H": [[2.196, 9.345, 3.727], [5.126, 5.146, 8.792], [4.283, 5.612, 5.42], [2.657, 1.63, 2.001], [3.503, 7.479, 3.464], [4.2, 6.327, 9.628], [8.002, 3.72, 8.619], [7.503, 8.653, 1.044], [5.127, 4.531, 6.555], [9.821, 0.8, 4.862], [3.262, 7.798, 5.218], [6.733, 3.246, 4.403], [5.903, 7.302, 9.034], [6.86, 0.456, 4.394], [1.53, 6.84, 2.56], [3.857, 5.53, 7.141], [1.271, 8.551, 2.081], [8.215, 3.222, 1.817], [9.16, 3.791, 5.341], [0.687, 2.998, 2.93], [8.045, 2.029, 6.333]], "N": [[6.108, 7.813, 4.088], [7.418, 6.189, 0.684], [10.023, 6.238, 4.145], [8.161, 7.27, 5.518], [8.115, 8.331, 7.963], [1.712, 4.442, 0.527], [7.947, 6.8, 3.013], [1.768, 5.838, 2.645], [0.906, 4.627, 8.143], [9.227, 0.069, 9.752], [9.743, 5.826, 1.541], [0.127, 6.588, 6.738], [6.337, 8.764, 6.396], [9.377, 6.357, 9.151]]}}, "structure_relaxed_by_dft": {"cubic_cell_side_angstrom": 10.134, "positions_angstrom": {"B": [[6.852, 9.23, 0.248], [5.001, 1.711, 0.142], [4.432, 3.39, 0.691], [0.109, 3.323, 5.46], [5.948, 9.703, 7.554], [2.38, 9.882, 0.125], [1.191, 8.803, 9.696], [2.825, 3.856, 6.044], [2.761, 3.089, 4.426], [1.862, 1.195, 6.298], [3.045, 0.015, 3.969], [6.76, 4.905, 0.367], [9.42, 6.655, 5.448], [9.227, 6.291, 2.887], [5.438, 4.255, 9.435], [0.75, 7.707, 7.102], [4.079, 0.236, 8.077], [1.055, 2.818, 4.053], [5.697, 4.208, 1.367], [4.32, 7.202, 2.264], [4.331, 3.291, 5.253], [2.185, 1.474, 4.574], [7.715, 0.437, 9.815], [2.393, 0.146, 7.451], [3.22, 2.129, 5.851], [3.379, 8.874, 7.418], [5.87, 8.443, 9.191], [2.952, 4.109, 1.073], [3.372, 1.519, 3.019], [4.168, 4.407, 2.179], [0.544, 2.259, 6.779], [2.079, 8.477, 1.146], [8.951, 7.803, 8.966], [2.761, 1.156, 8.966], [4.133, 3.029, 9.245], [5.801, 2.366, 1.486], [1.542, 4.296, 4.988], [2.267, 2.69, 7.196], [5.604, 8.673, 5.169], [2.761, 7.918, 8.921], [1.673, 8.767, 7.904], [4.482, 10.037, 4.909], [7.229, 9.354, 8.691], [6.797, 1.924, 0.005], [7.118, 3.583, 9.437], [5.782, 0.934, 4.367], [4.252, 8.95, 9.088], [5.729, 2.408, 8.803], [7.57, 8.072, 6.644], [3.976, 0.335, 9.909], [0.01, 5.772, 8.139], [4.62, 0.198, 3.174], [10.064, 0.884, 8.939], [4.956, 1.658, 5.827], [5.191, 9.171, 2.079], [6.987, 6.922, 1.915], [5.682, 2.699, 4.449], [8.81, 6.059, 0.403], [7.392, 7.295, 4.264], [3.185, 5.894, 2.206], [1.393, 0.16, 8.876], [7.245, 3.293, 1.084], [0.912, 5.311, 1.438], [5.164, 1.857, 2.966], [1.112, 5.547, 4.021], [1.613, 3.932, 9.207], [0.517, 1.559, 5.156], [4.179, 3.238, 3.469], [5.449, 1.261, 7.423], [7.075, 0.974, 8.112], [3.739, 8.746, 5.723], [1.154, 3.934, 6.78], [5.206, 9.447, 0.441]], "C": [[8.271, 1.624, 7.336], [4.288, 4.786, 6.159], [5.697, 7.752, 2.64], [9.562, 1.726, 7.768], [9.7, 8.961, 9.762], [2.641, 2.768, 8.733], [3.516, 7.067, 9.891], [3.223, 7.303, 1.135]], "H": [[2.306, 9.298, 3.593], [5.089, 5.188, 8.784], [4.451, 5.568, 5.419], [2.681, 1.665, 2.053], [3.778, 6.557, 3.271], [4.348, 6.426, 9.628], [7.966, 3.733, 8.619], [7.572, 8.646, 1.007], [5.205, 4.515, 6.693], [9.816, 0.76, 4.867], [3.341, 7.793, 5.097], [6.691, 3.338, 4.452], [6.028, 7.281, 8.967], [6.912, 0.551, 4.42], [1.448, 6.873, 2.548], [3.705, 5.239, 6.986], [1.236, 8.545, 2.006], [8.214, 3.269, 1.78], [9.137, 3.746, 5.304], [0.683, 2.916, 2.923], [8.031, 2.054, 6.357]], "N": [[6.075, 7.805, 4.108], [7.387, 6.232, 0.67], [10.001, 6.249, 4.156], [8.133, 7.281, 5.521], [8.141, 8.368, 7.95], [1.683, 4.448, 0.522], [7.93, 6.821, 3.011], [1.721, 5.88, 2.642], [0.882, 4.631, 8.131], [9.207, 0.106, 9.821], [9.717, 5.822, 1.54], [0.094, 6.618, 6.742], [6.324, 8.781, 6.409], [9.351, 6.373, 9.155]]}}, "run_times": ["melt and quenches on learned NEPs in LAMMPS, and an anneal on PET-MAD-S 1.6, 6 runs (112 to 116 atoms): 3,487 to 6,749 s each on 4 vCPUs (AMD EPYC, Intel Xeon).", "r²SCAN+rVV10 relaxation in VASP, 5 runs (112 to 116 atoms): 681 to 1,850 s each on 16 vCPUs (AMD EPYC).", "r²SCAN response to a field in VASP, 3 runs (112 to 116 atoms): 1,116 to 2,007 s each on 16 vCPUs (AMD EPYC, Intel Xeon).", "r²SCAN+rVV10 force constants in VASP, 3 runs (112 to 116 atoms): 587 to 889 s each on 16 vCPUs (AMD EPYC, Intel Xeon).", "r²SCAN+rVV10 elastic constants in VASP, 4 runs (112 to 116 atoms): 803 to 1,708 s each on 16 vCPUs (AMD EPYC, Intel Xeon).", "HSE06 levels in VASP, 3 runs (112 to 116 atoms): 67 to 84 s each on 16 vCPUs (AMD EPYC).", "r²SCAN optical spectrum in VASP, 3 runs (112 to 116 atoms): 347 to 467 s each on 16 vCPUs (AMD EPYC).", "r²SCAN response to a field in VASP (again, by damped steps, as the Born charges had missed their sum rule) (112 atoms): 3,229 s on 16 vCPUs (Intel Xeon)."]}